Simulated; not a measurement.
{"formula": "Sr4Mo3O10", "space_group": "Immm", "property": "magnetic ground state among collinear orders", "method": {"name": "r²SCAN+U (U = 2.7 eV on Mo)", "program": "dft", "known_error": "On oxides and halides with a U in our tests, it told rightly whether a magnet has a net moment or is an antiferromagnet in 158 of 184, missed measured ordered moments by 0.3 μB on average, and gave an order to 10 of 11 that really have none. Its competing phases and elements may have used one too. Put on one zero, their energies agreed within 0.13 meV per atom in nine of ten, but about one magnetic run in fifty ended in another state."}, "notes": ["The moments are spins alone, and a site's is that within a sphere whose radius is about 0.4 of its atom's shortest bond. That holds only a third to three quarters of a 4d or 5d ion's spin.", "A label such as Mo1 counts that element's sites, in the structure's order.", "With a U, an order of the d orbitals can distort a crystal far more than it really does."], "caution": "Some of these results are doubtful; see the notes after them.", "structure": {"cell": {"a": 3.901, "b": 4.053, "c": 28.985}, "sites": [["Sr", "4i", 0, 0, 0.2955], ["Sr", "4i", 0, 0, 0.4299], ["Mo", "2a", 0, 0, 0], ["Mo", "4i", 0, 0, 0.1411], ["O", "2b", 0, 0.5, 0.5], ["O", "2d", 0.5, 0, 0.5], ["O", "4i", 0, 0, 0.0701], ["O", "4i", 0, 0, 0.2121], ["O", "4j", 0.5, 0, 0.1403], ["O", "4j", 0.5, 0, 0.3598]], "relaxed_in": "r²SCAN+U (U = 2.7 eV on Mo)", "starting_structure": "a calculated one from the Alexandria database"}, "values": {"magnetic_order": "antiferromagnetic", "kind_of_order_is_decided_in_this_method": false, "net_moment_μB_per_formula_unit": 0.0, "site_moments_μB": {"Mo1": [0.97, -0.97], "Mo2": [1.03, -1.03], "O1": [0.09, -0.09], "O4": [0.03, -0.03], "O5": [0.09, -0.09]}, "list_of_orders_from_another_structure_or_filling": [{"order": "the ground state's order (spins opposed in half of the Mo–Mo pairs at 3.98 Å, all at 4.12 Å and half at 6.91 Å)", "energy_meV_per_magnetic_atom": -68}, {"order": "spins opposed in none of the Mo–Mo pairs at 3.98 Å, all at 4.12 Å and all at 6.91 Å", "energy_meV_per_magnetic_atom": -56}, {"order": "spins opposed in none of the Mo–Mo pairs at 3.98 Å, all at 4.12 Å and none at 6.91 Å", "energy_meV_per_magnetic_atom": -55}, {"order": "spins opposed in half of the Mo–Mo pairs at 3.98 Å, none at 4.12 Å and half at 6.91 Å", "energy_meV_per_magnetic_atom": -33}, {"order": "parallel spins", "energy_meV_per_magnetic_atom": 0}, {"order": "spins opposed in all of the Mo–Mo pairs at 3.98 Å, all at 4.12 Å and half at 6.91 Å", "energy_meV_per_magnetic_atom": 57}]}, "ground_state": {"method": "r²SCAN+U", "program": "dft", "energy_above_hull_meV_per_atom": 26}, "notes_on_the_results": {"notes": ["By their coarse meshes of k-points, the list's energies can be several meV off.", "The runs in the list of orders had another structure, spin state or filling of the orbitals than the ground state, so their energies don't measure the coupling of its spins.", "The crystal's relaxation began in space group I4/mmm with 17 atoms in the primitive cell, and didn't keep that symmetry.", "The crystal lies 26 meV per atom above another structure of this formula, one built by analogy with a form of Sr₄Zr₃O₁₀, in space group Pbca.", "Spins are parallel out to 3.90 Å, and opposed in all of the Mo1–Mo1 pairs at 4.05 Å and in all of the Mo2–Mo2 pairs at 4.05 Å. The pairs that O bridges at over 140° are Mo–O–Mo at 3.90 Å (179 to 180°), all parallel; and Mo–O–Mo at 4.05 Å (179 to 180°) and 4.09 Å (180°), all opposed.", "This is the lowest state found from 12 collinear starts. The list's distances and energies, per Mo, are from rougher runs with fewer k-points, on the structure to which parallel spins first relaxed. With the two compared states relaxed and with the full k-points, this state lies 61 meV per Mo below parallel spins. The list leaves out further states, from −27 up.", "This order drops a symmetry axis through the Mo ions, whose partly filled d level can then take a filling of its orbitals that parallel spins may have missed. So its difference from parallel spins may not be a coupling of the spins, and the order is in doubt.", "Parallel spins gain 46 meV per Mo when they are relaxed from bonds that are long and short in turn from ion to ion, which the starting structure's symmetry forbids. That shifts atoms by up to 0.42 Å, and the gain includes any tilts or other moves that come with it. The comparison of the orders is with that state, and so holds a change of structure, and perhaps of the orbitals' filling, that the list's differences don't.", "The electrons with a U may settle in several states, and this is the lowest that a search found in this cell. The orbitals with a U have less symmetry than the starting structure, and the atoms were free to follow.", "The crystal comes out as a metal with its U, which suits insulators: a U favours moments, and an order of charges or orbitals that would open a gap can be missed."]}}